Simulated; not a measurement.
{"formula": "YMn6Ge6", "space_group": "P6/mmm", "property": "relaxed structure and formation energy", "method": {"name": "r²SCAN", "program": "dft", "known_error": "On magnetic metals in our tests, it missed measured formation enthalpies by 0.08 eV per atom and volumes by 2% on average. Its competing phases and elements may have used one too. Put on one zero, their energies agreed within 0.13 meV per atom in nine of ten, but about one magnetic run in fifty ended in another state."}, "notes": ["A learned potential took the relaxation's first steps, and DFT finished it. No distortion of lower symmetry was looked for, except any that an order of spins or orbitals brings, so the crystal may be unstable against one.", "The hull is built from a list of measured and predicted phases of these elements, in the same method. Most of those were relaxed by a learned potential and then loosely by DFT, which in a few left the potential's cell as it was.", "In our tests the cohesive energies of 22 transition metals missed by 0.4 eV per atom on average, and a compound carries its elements' errors in proportion.", "The states at the Fermi level are averaged over about 0.1 eV.", "A label such as Ge1 counts that element's sites, in the structure's order.", "r²SCAN can give a metal moments that are too large, or that the real one lacks, and can choose the wrong order."], "structure": {"cell": {"a": 5.183, "c": 8.145}, "sites": [["Y", "1a", 0, 0, 0], ["Mn", "6i", 0.5, 0, 0.2517], ["Ge", "2c", "1/3", "2/3", 0], ["Ge", "2d", "1/3", "2/3", 0.5], ["Ge", "2e", 0, 0, 0.3448]], "relaxed_in": "r²SCAN", "before_relaxation": {"source": "a calculated one from the Materials Project", "space_group": "P6/mmm", "cell": {"a": 5.163, "c": 8.176}, "sites": [["Y", "1a", 0, 0, 0], ["Mn", "6i", 0.5, 0, 0.2521], ["Ge", "2c", "1/3", "2/3", 0], ["Ge", "2d", "1/3", "2/3", 0.5], ["Ge", "2e", 0, 0, 0.3443]]}}, "values": {"formation_energy_eV_per_atom": -0.285, "energy_above_hull_meV_per_atom": 36, "cohesive_energy_eV_per_atom": 3.88, "band_gap_eV": 0.0, "states_at_fermi_level_per_eV_per_atom": 0.26, "unenhanced_sommerfeld_coefficient_mJ_per_K2_per_mol_of_atoms": 0.6, "density_g_per_cm3": 7.49, "volume_Å3_per_atom": 14.58, "magnetic_order": "antiferromagnetic", "kind_of_order_is_decided_in_this_method": true, "net_moment_μB_per_formula_unit": 0.0, "dimensions_of_bonding": 3, "is_polar": false, "nearest_neighbours_Å": {"Mn–Ge": 2.52, "Ge–Ge": 2.53, "Y–Ge": 2.81}, "neighbours": {"Y": "8 Ge (2 at 2.81 and 6 at 2.99 Å) and 12 Mn at 3.30 Å", "Mn": "6 Ge (2 at 2.52, 2 at 2.54 and 2 at 2.70 Å), 4 Mn at 2.59 Å and 2 Y at 3.30 Å", "Ge1": "6 Mn at 2.54 Å, 3 Y at 2.99 Å and 3 Ge at 2.99 Å", "Ge2": "6 Mn at 2.52 Å and 3 Ge at 2.99 Å", "Ge3": "1 Ge at 2.53 Å, 6 Mn at 2.70 Å and 1 Y at 2.81 Å"}, "lowest_mixture_of_other_formulas": [{"formula": "Mn5Ge3", "space_group": "P6_3/mcm", "share_of_atoms": 0.492, "formation_energy_eV_per_atom": -0.193, "structure_is_from": "the Materials Project"}, {"formula": "YMn2Ge2", "space_group": "I4/mmm", "share_of_atoms": 0.385, "formation_energy_eV_per_atom": -0.588, "structure_is_from": "the Materials Project"}, {"formula": "Ge", "share_of_atoms": 0.123}], "energy_above_that_mixture_meV_per_atom": 36}, "measured": ["The measured Néel temperature is 476 K (quoted by Nomoto et al., arXiv:2404.02437, 2024)."], "notes_on_the_results": {"notes": ["The formation energy is relative to hcp Y (ferromagnetic in r²SCAN, unlike the real metal; the moments lower it by about 40 meV per atom), antiferromagnetic δ-Mn (lower in r²SCAN than its usual form) and diamond Ge.", "Another structure of this formula, one built by analogy with a form of YFe₆Ge₆, in space group Cmcm, lies 8 meV per atom above the crystal.", "The relaxed crystal is itself among the listed phases, one from the Materials Project, and the Materials Project or the COD lists a sample in its space group."]}, "run_times": {"relaxation_and_ground_state": ["r²SCAN single point, 7 runs (13 atoms): from 12 s (75 k-points, spin-polarised) to 40 s (320 k-points, spin-polarised, light settings) on 4 vCPUs, summing to 2.9 min.", "r²SCAN single point, 19 runs (spin-polarised): from 9 s (26 atoms, 192 k-points, light settings) to 44 s (26 atoms, 256 k-points, light settings) on 16 vCPUs, summing to 6.6 min.", "r²SCAN relaxation, 6 runs (spin-polarised): from 12 s (13 atoms, 245 k-points, 5 steps) to 44 s (13 atoms, 245 k-points, 10 steps) on 16 vCPUs (AMD EPYC), summing to 2.1 min.", "r²SCAN single point with band energies (26 atoms, 300 k-points, bands at 78 k-points, spin-polarised): 63 s on 16 vCPUs (AMD EPYC).", "Together these used 2.8 vCPU-hours."]}}